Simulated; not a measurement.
{"formula": "Cs2PaUO6", "space_group": "Fm-3m", "property": "magnetic ordering temperature, exchange couplings and magnons", "method": {"name": "r²SCAN fit to collinear orders' energies, with a classical Monte Carlo", "program": "The DFT code and UppASD 6.0.2", "known_error": "Our tests had too few crystals with such spins to give its error."}, "notes": ["These values belong to the calculated collinear order, which may well not be the real one, and another order would have others.", "The couplings are from the energies of collinear orders, with the relaxed crystal held. 10 runs were made, in cells of up to 40 atoms. The k-meshes have 16 to 36 points.", "The Curie–Weiss temperature is much rougher than an ordering temperature, and can have the wrong sign where couplings compete.", "With the same couplings, quantum spins S would have mean-field and Curie–Weiss temperatures (S + 1)/S times as large as these classical ones.", "The remaining notes are on the crystal's structure and ground state.", "Few compounds of Pa have been made, so a missing competing phase is likelier than usual.", "A partly filled 5f shell has several states in r²SCAN, and a calculation can end in one that is up to 0.1 eV per atom above the lowest, with another gap and another ranking of the magnetic orders.", "The ground state's moments on uranium are the spins alone, without the orbital moments that spin–orbit coupling brings. The real moments on uranium, and their order, may be quite different, or they may vanish.", "r²SCAN puts the filled 5f levels of uranium too high and the empty ones too low, so the real gap may be much wider than r²SCAN's, as it was by 1.5 to 2 eV in our tests of three dioxides.", "With spin–orbit coupling a gap in r²SCAN is usually too narrow, so it needn't be nearer the real one than the gap without.", "r²SCAN can choose the wrong magnetic order, or give one to a crystal that really has none."], "caution": "Some of these results are doubtful; see the notes after them.", "values": {"curie_temperature_K": null}, "structure": {"cell": {"a": 8.815}, "sites": [["Cs", "8c", 0.25, 0.25, 0.25], ["Pa", "4a", 0, 0, 0], ["U", "4b", 0.5, 0.5, 0.5], ["O", "24e", 0.2512, 0, 0]], "relaxed_in": "r²SCAN", "starting_structure": "a calculated one from the Alexandria database"}, "ground_state": {"method": "r²SCAN", "program": "dft", "energy_above_hull_meV_per_atom": 3, "magnetic_order": "ferromagnetic", "kind_of_order_is_decided_in_this_method": false}, "notes_on_the_results": {"notes": ["Because of the f moments of U, none of the figures below is given as a value.", "They are fitted to E = −Σ J e·e over pairs of unit vectors, so a positive J favours parallel spins. There are 2 couplings, out to 8.8 Å, which take in those of longer bonds. The fit misses the energies by 0.00 meV per spin, where those energies span 0.27 meV per spin. The spins are U 1.0 μB, by the orders' net moments. Spin–orbit coupling is left out, and the functional describes the f moments of U badly, so what follows may be far from the truth. One of the orders lies 0.25 meV per spin below the calculated order.", "The chief couplings in meV, each with the first atom's number of such neighbours: U–U 0.00 (12 at 6.23 Å), −0.04 (6 at 8.81 Å).", "All of one atom's couplings add up to: U −0.23 meV.", "Cooled in UppASD, the model ends in a spiral or canted state, 0.25 meV per spin below this order. In that state the U–U pairs at 6.23 Å that are parallel in this order have a mean cosine of 0.00, and the U–U pairs at 8.81 Å that are parallel in this order have a mean cosine of −1.00.", "In a classical Monte Carlo (UppASD) the cooled state orders at 0.76 K, against 1.0 K in mean field. That state isn't the collinear order that was calculated. The order's stiffness depends on distant couplings, which stand in for all longer ones, so the Monte Carlo's figure is rough. The Curie–Weiss temperature is −0.90 K for these classical spins.", "The remaining notes are on the crystal's structure and ground state.", "The magnetic order is undecided, since the lowest states are too close to rank with confidence.", "The gap depends on the order: in r²SCAN and on the same k-points, another state, with opposed spins and no net moment, has a gap that is 0.11 eV wider."]}, "run_times": {"this_property": ["r²SCAN single point, 6 runs (spin-polarised): from 24 s (20 atoms, 32 k-points) to 54 s (40 atoms, 16 k-points) on 4 vCPUs (Intel Xeon), summing to 3.7 min.", "r²SCAN single point, 4 runs (40 atoms, spin-polarised): from 10 s (18 k-points) to 33 s (16 k-points) on 16 vCPUs, summing to 82 s.", "UppASD, classical Heisenberg Monte Carlo temperature scan with the model's ground state (1 spin and 9 couplings per cell, supercells of some thousands of spins): 32 s on 16 vCPUs (AMD EPYC).", "Together these used 45 vCPU-minutes."]}}